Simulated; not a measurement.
{"guest": "O", "face": "Al₃Ta(110)", "about": "O on the face and between the atoms under it. That bears on whether it gathers at the face of a growing film of Al3Ta, or is buried in it. The face was cut from the crystal with a = 3.85, c = 8.55 Å, with Al outermost.", "coverage": "7 O atoms in the cell, or 10.0 on each nm². One goes under the face while the others stay on their sites.", "method": "Plane-wave PAW DFT in VASP 6.6.1, with its usual datasets at 450 eV. rev-vdW-DF2 made the structures, from the proposals of the learned potential PET-MAD. RPBE, BEEF-vdW and r²SCAN+rVV10 are single points on those, with all lengths scaled to each one's own lattice. The face is an ideal one, in a small cell with no other defect, and energies are electronic unless they say otherwise. The slab is Al42Ta12, 10.8 Å thick with its lowest 18 atoms held, in a cell of 0.70 nm² by 24.4 Å. Its k-mesh is 3×3 for structures and 4×4 shifted for energies, which are extrapolated from a Gaussian smearing of 0.2 eV, and have a dipole correction. The slab's runs have no spin, and each state was tested for a magnet from one start in rev-vdW-DF2. Against rev-vdW-DF2's, lengths are +0.9% in RPBE, +0.2% in BEEF-vdW, -0.5% in r²SCAN+rVV10. A depth is measured from the surface that a ball of radius 4 Å traces as it rolls over the film's nuclei. An atom is on the face where that is negative, shallow down to 2.15 Å, and deep from there to 5 Å.", "search": "PET-MAD relaxed 64 layers on the lone atom's sites, and DFT 3 of them. The layer is the lowest whose atoms all stay apart and on the face. The atom that goes under is PET-MAD's most weakly bound, among those whose removal moves no other by over 0.9 Å, if there are any. PET-MAD relaxed 480 starts of that atom, on the face and under it, and found 93 minima that leave the other atoms on their sites. DFT relaxed the lowest few of each zone, and also started in up to three shallow holes where PET-MAD has no minimum. A zone's state is the lowest that ended there. Any structure in which whole planes of the film had slid was set aside, even if lower, since these values are for the unfaulted film. PET-MAD then tried 96 bands between near minima, and 48 pushes of the atom. A top is the highest saddle that DFT converged on the lowest route that was found between two states, and was followed down on both sides. A route may begin at any site on the face whose depth is less than −0.8 Å, since moves along the face are taken to be easier. A lower state or route may exist, and a hop this near the face needn't have the bulk's barrier. Last, as a test, each buried state with a film atom over 0.6 Å off its clean site was shaken at random, by about 0.08 Å an atom, and relaxed again. One such shake can miss an unstable state.", "known_errors": ["Our check against measurements, mostly quoted ones, had only lone atoms in pure metals, with no halogen and only two on a lattice site. It added the interstitials' zero-point energies. For the deepest H's energy against the enthalpy of solution in the bulk, in 14 cases (H), rev-vdW-DF2 was off by a mean 0.11 eV (24% of their mean size), and by 21% in the changes between them, which met our mark. The first figure is 42% in RPBE, 52% in BEEF-vdW and 23% in r²SCAN+rVV10. For the face's state against the deepest, beside the enthalpy of segregation, in 15 cases (C, S, Si and H), rev-vdW-DF2 was off by a mean 0.29 eV (23% of their mean size), and by 56% in the changes between them, which missed our mark. The first figure is 25% in RPBE, 25% in BEEF-vdW and 30% in r²SCAN+rVV10. Those on a lattice site were off by 0.70 eV (50%) and 0.75 eV (79%), against measurements that we had marked beforehand as weak.", "For the barriers against measured ones, most of which are of diffusion in the bulk and were set beside the inner hop's, in 15 cases (C, H, N and O), rev-vdW-DF2 was off by a mean 0.24 eV (18% of their mean size), and by 34% in the changes between them, which missed our mark. The first figure is 17% in RPBE, 19% in BEEF-vdW and 19% in r²SCAN+rVV10.", "In random samples, the differences between a case's states and tops moved by a mean 0.01 eV (1% of their mean size) and at most 0.10 eV, in 174 cases, with two more k-points each way in rev-vdW-DF2. Lone atoms' formation energies then moved by a mean 0.01 eV (1% of their mean size) and at most 0.14 eV, in 171 cases. The Bader charges' grid wasn't tested.", "Our DFT code, a second code with its own datasets, differed on the energies between states and tops by a mean 0.02 eV (1% of their mean size) and at most 0.14 eV, in 122 cases, and in r²SCAN+rVV10 by a mean 0.02 eV (1% of their mean size) and at most 0.15 eV, in 122 cases. It didn't repeat the formation energies.", "On lattice sites, a larger slab moved those differences in rev-vdW-DF2 by a mean 0.11 eV (13% of their mean size) and at most 0.53 eV, in 18 cases, and the formation energies by a mean 0.09 eV (5% of their mean size) and at most 0.59 eV, in 20 cases.", "Between the atoms, a larger slab moved those differences in rev-vdW-DF2 by a mean 0.08 eV (4% of their mean size) and at most 0.37 eV, in 9 cases, and the formation energies by a mean 0.05 eV (4% of their mean size) and at most 0.20 eV, in 9 cases.", "With three times the starts, on the same potential, 1 of 119 states and 1 of 15 tops were new or over 0.05 eV lower."], "states": {"on the face": {"mean_formation_energy_eV": {"from": "H2O less H2, in the gas", "rev-vdW-DF2": -1.6, "RPBE": -1.19, "BEEF-vdW": -1.52, "r²SCAN+rVV10": -1.66, "range": "0.47 eV, 31% of their mean size", "signs": "agree"}, "in_rev-vdW-DF2": {"depth_Å": -0.9, "height_over_the_clean_face's_outermost_atoms_Å": 0.47, "nearest_neighbours_Å": {"Al": [1.81, 1.81, 1.83]}, "nearest_other_guest_Å": 2.5, "bader_charge_e": -1.68, "largest_move_of_a_film_atom_Å": 0.69, "strain_energy_of_the_film_without_its_guests_on_the_structures_mesh_eV": 2.39, "wavenumbers_cm-1": "370 486 629", "it_and_its_neighbours_Å": "O 0.00 0.00 0.47; Al -1.13 -1.39 0.21; Al -1.42 1.12 0.60; Al 1.03 -0.07 -1.03; O 2.50 -2.87 0.60; O 1.05 4.17 0.26; O 3.20 2.35 1.42; O -1.14 2.54 1.49; O -2.46 -0.32 0.80; O -0.49 -2.90 0.74"}}, "shallow": {"energy_over_that_on_the_face_eV": {"rev-vdW-DF2": 0.0, "RPBE": 0.17, "BEEF-vdW": 0.1, "r²SCAN+rVV10": 0.04, "range": "0.17 eV, of values near zero", "signs": "too near zero to tell"}, "in_rev-vdW-DF2": {"depth_Å": 0.93, "height_over_the_clean_face's_outermost_atoms_Å": -0.73, "nearest_neighbours_Å": {"Al": [1.89, 1.93, 2.06], "Ta": [2.17]}, "nearest_other_guest_Å": 2.56, "bader_charge_e": -1.64, "largest_move_of_a_film_atom_Å": 1.25, "strain_energy_of_the_film_without_its_guests_on_the_structures_mesh_eV": 2.82, "wavenumbers_cm-1": "309 382 538", "it_and_its_neighbours_Å": "O 0.00 0.00 -0.73; Al -0.48 0.59 1.00; Al 0.36 0.70 -2.49; Al 0.41 -1.80 0.18; Ta -1.94 -0.71 -1.38; O 3.77 2.25 0.63; O -2.16 0.97 0.23; O -0.18 -0.98 1.62; O -4.17 -0.66 1.48; O -0.52 4.79 0.57; O 0.30 2.07 1.31"}}, "deep": {"energy_over_that_on_the_face_eV": {"rev-vdW-DF2": 1.8, "RPBE": 1.96, "BEEF-vdW": 1.99, "r²SCAN+rVV10": 2.11, "range": "0.31 eV, 16% of their mean size", "signs": "agree"}, "in_rev-vdW-DF2": {"depth_Å": 3.29, "height_over_the_clean_face's_outermost_atoms_Å": -3.42, "nearest_neighbours_Å": {"Al": [1.86, 1.92, 2.08], "Ta": [2.15]}, "nearest_other_guest_Å": 4.57, "bader_charge_e": -1.75, "largest_move_of_a_film_atom_Å": 1.36, "strain_energy_of_the_film_without_its_guests_on_the_structures_mesh_eV": 3.1, "wavenumbers_cm-1": "285 358 477", "it_and_its_neighbours_Å": "O 0.00 0.00 -3.42; Al 0.30 -1.12 -1.96; Al 0.26 1.72 -2.60; Al 0.21 -0.96 -5.25; Ta -2.03 0.38 -4.03; O 3.72 0.47 0.71; O -2.34 -0.87 0.40; O -0.17 -2.74 1.53; O 4.24 -2.56 1.53; O -0.55 2.90 0.49; O 0.09 0.29 1.40"}}}, "barriers": {"rates": "By transition-state theory for one atom, at kT/h over the highest in free energy of the top and the two states, with no tunnelling or count of equivalent paths. Only that atom vibrates, harmonically and as in rev-vdW-DF2, with modes under 50 cm⁻¹ raised to that. At a top it has the two modes across its own motion.", "°C": [200, 300, 400], "from the face to the shallow state": "Unknown, which doesn't show that it's high. The search with the potential found no route.", "from the shallow state to the deep state": {"route": "PET-MAD's route has 4 saddles, of which DFT tried the highest 2. DFT tried the tops of 3 routes.", "inward": {"rev-vdW-DF2_zero_point_change_to_the_top_eV": -0.01, "rev-vdW-DF2_prefactor_at_300_°C_per_s": "5.1e+12"}, "outward": {"barrier_eV": {"rev-vdW-DF2": 0.19, "RPBE": 0.14, "BEEF-vdW": 0.17, "r²SCAN+rVV10": 0.22, "range": "0.08 eV, 44% of their mean size"}, "rev-vdW-DF2_zero_point_change_to_the_top_eV": 0.0, "rev-vdW-DF2_prefactor_at_300_°C_per_s": "4.4e+12", "log10_rate_constant_per_s": {"rev-vdW-DF2": [10.6, 11.0, 11.2], "RPBE": [11.2, 11.4, 11.6], "BEEF-vdW": [10.8, 11.2, 11.4], "r²SCAN+rVV10": [10.3, 10.7, 11.0], "range": [0.9, 0.7, 0.6]}}, "top_in_rev-vdW-DF2": {"depth_Å": 2.76, "height_over_the_clean_face's_outermost_atoms_Å": -2.86, "nearest_neighbours_Å": {"Al": [1.79, 1.81], "Ta": [2.07]}, "nearest_other_guest_Å": 4.0, "bader_charge_e": -1.69, "largest_move_of_a_film_atom_Å": 1.34, "strain_energy_of_the_film_without_its_guests_on_the_structures_mesh_eV": 3.44, "wavenumbers_cm-1": "545 589", "it_and_its_neighbours_Å": "O 0.00 0.00 -2.86; Al 0.66 1.62 -2.47; Al 0.72 -1.38 -1.95; Ta -1.66 0.12 -4.08; O 4.10 0.27 0.73; O -1.95 -1.07 0.46; O 0.22 -2.92 1.53; O -3.94 -2.75 1.62; O -0.21 2.74 0.57; O 0.47 0.11 1.49"}, "minima_on_its_two_sides_in_rev-vdW-DF2": {"outer": {"is": "deep", "depth_Å": 2.53, "eV_against_the_top_on_the_structures_mesh": -0.03}, "inner": {"is": "deep", "depth_Å": 3.29, "eV_against_the_top_on_the_structures_mesh": -0.2}}}}, "doubts": ["Some of these results are doubtful; see the notes after them."], "notes_on_the_results": {"doubts": ["The state on the face isn't the lowest that was found. A structure with one of the layer's guests under the face lies 1.14 eV lower, in rev-vdW-DF2 on the structures' mesh, and such structures weren't sought for themselves.", "The shallow state isn't the lowest that was found. A structure with a further guest on another site lies 1.17 eV lower, in rev-vdW-DF2 on the structures' mesh, and such structures weren't sought for themselves."]}, "run_times": ["rev-vdW-DF2 single points on a crystal at several volumes in VASP (4 atoms): 444 s on 16 vCPUs (AMD EPYC).", "RPBE single points on a crystal at several volumes in VASP (4 atoms): 73 s on 16 vCPUs (AMD EPYC).", "BEEF-vdW single points on a crystal at several volumes in VASP (4 atoms): 571 s on 16 vCPUs (AMD EPYC).", "r²SCAN+rVV10 single points on a crystal at several volumes in VASP (4 atoms): 232 s on 16 vCPUs (AMD EPYC).", "a search with the learned potential PET-MAD, 8 runs (54 to 61 atoms): 19 to 5,128 s each on 16 vCPUs (AMD EPYC, Intel Xeon).", "rev-vdW-DF2 relaxation of a slab in VASP, with the learned potential PET-MAD choosing the steps, 25 runs (54 to 61 atoms): 290 to 1,526 s each on 16 vCPUs (AMD EPYC, Intel Xeon).", "rev-vdW-DF2 single point on a slab in VASP, with Bader's charges by critic2, 9 runs (54 to 61 atoms): 340 to 630 s each on 16 vCPUs (AMD EPYC, Intel Xeon).", "RPBE, BEEF-vdW and r²SCAN+rVV10 single points on a slab in VASP, 5 runs (54 to 61 atoms): 1,260 to 5,739 s each on 16 vCPUs (AMD EPYC, Intel Xeon).", "rev-vdW-DF2 test for spin in VASP (54 atoms): 876 s on 16 vCPUs (AMD EPYC).", "rev-vdW-DF2 test for spin, force constants of a guest, and single point without it in VASP, 4 runs (61 atoms): 998 to 1,645 s each on 16 vCPUs (AMD EPYC).", "rev-vdW-DF2 search for a saddle in VASP, with the learned potential PET-MAD choosing the steps, 4 runs (61 atoms): 845 to 1,060 s each on 16 vCPUs (AMD EPYC, Intel Xeon).", "rev-vdW-DF2 band between two minima in VASP, with the learned potential PET-MAD choosing the steps, 2 runs (61 atoms): 614 to 5,056 s each on 32 vCPUs (AMD EPYC).", "rev-vdW-DF2 relaxations from a saddle's two sides in VASP, with the learned potential PET-MAD choosing the steps (61 atoms): 1,374 s on 16 vCPUs (Intel Xeon).", "rev-vdW-DF2 relaxation of a molecule, and its single points in four functionals, in VASP, 2 runs (2 to 3 atoms): 132 to 209 s each on 16 vCPUs (AMD EPYC)."]}